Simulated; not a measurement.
{"material": "amorphous Ge₂₉Se₆₅Te₆", "family": "infrared chalcogenide glasses", "design": {"base": "Se", "second": "Te", "second_percent": 6, "third": "Ge", "third_percent": 29, "fourth": null, "fourth_percent": 0}, "nominal_atomic_percent": {"Ge": 29.0, "Se": 65.0, "Te": 6.0}, "method": "One cell of this glass, which learned potentials quenched from the melt and DFT then relaxed. One cell's values scatter about the glass's. The melts were cooled under a load, which was chosen to bring six trial glasses near their measured densities. So fast a quench leaves more disorder than a real glass has, and the composition may really crystallise or unmix. VASP then calculated the cells in r²SCAN+rVV10 at one k-point, without spin. A cell counts as relaxed if no force is over 0.15 eV/Å. A learned potential proposes how the ions follow a strain or a field, and directions in which it slides are pinned. That can leave one cell's modulus a fifth too high. The moduli are Voigt's averages, an upper bound. Neighbours are counted within 0.4 Å of the sum of their covalent radii but not across four-membered rings, and their means are over the atoms. The mean bond length averages each kind of bond's median. The formation energy is from the elements' crystals and molecules, whose runs had their own cutoff and k-meshes, with no correction. The electrons' responses are plain r²SCAN's. The spectrum is of independent electrons on a finer mesh, with the empty bands raised by HSE06's shift. Tauc's line is fitted where α is 100,000 to 400,000 per cm. The index is at 1550 nm, from that spectrum alone. The index leaves out the defects' absorption, below the Tauc gap or under 0.25 eV in r²SCAN. A nearly gapless cell's index can be a fifth from the others'.", "check_against_measurements": {"summary": "Against measurements on chalcogenide films and glasses, this method's mean error, and its root-mean-square error in a change, were: density 3% low and 4% (32 cases, and 1 with no value); Young's modulus 14% low and 20% (32 cases); index 7% high and 11% (18 cases); dielectric constant κ 4% high and 24% (8 cases, and 2 with no value); Tauc gap 22% low and 29% (27 cases). Over amorphous materials of all sorts, they were 1% high and 2% for 50 bond lengths, and 1% high and 13% for 53 coordination numbers. Between like materials the Tauc gap did no better than predicting no change. There were too few cases to judge dielectric constant κ. No formation energy or thermal conductivity was compared.", "properties": {"density": {"bar": "met", "least_change_taken_as_resolved": "10%"}, "Young's modulus": {"bar": "missed, with an error in a change of 20%, against a bar of 13% and 44% for predicting no change", "least_change_taken_as_resolved": "22%"}, "refractive index": {"bar": "missed, with an error in a change of 11%, against a bar of 3.5% and 22% for predicting no change", "least_change_taken_as_resolved": "13%"}, "mean bond length": {"bar": "missed, with an error in a change of 2.7% among films, against a bar of 2% and 22% for predicting no change", "least_change_taken_as_resolved": "4%"}, "mean coordination number": {"bar": "missed, with an error in a change of 13% (15% among films), against a bar of 10% and 69% for predicting no change", "least_change_taken_as_resolved": "17%"}}, "failed": {"Tauc gap, between like materials": "an error in a change of 29%, against a bar of 9% and 24% for predicting no change"}}, "atoms_in_the_cell": {"Ge": 29, "Se": 65, "Te": 6}, "density_g_per_cm3": 4.375, "youngs_modulus_gpa": 17.335, "mean_coordination": 2.6, "mean_bond_length_angstrom": 2.399, "formation_energy_ev_per_atom": -0.167, "bulk_modulus_gpa": 13.32, "shear_modulus_gpa": 6.755, "failures": [], "structure_from_the_learned_potential": {"cubic_cell_side_angstrom": 14.465, "positions_angstrom": {"Ge": [[7.794, 1.738, 12.356], [11.378, 5.576, 4.702], [12.744, 1.031, 0.653], [8.002, 11.068, 5.512], [12.56, 2.384, 5.629], [0.227, 10.915, 4.455], [1.362, 9.373, 1.372], [6.577, 12.517, 8.988], [10.423, 8.672, 12.1], [6.418, 5.154, 6.549], [14.423, 14.453, 4.995], [0.369, 2.398, 12.686], [5.823, 13.389, 3.888], [9.349, 13.769, 10.029], [2.465, 6.251, 9.432], [4.413, 4.496, 4.099], [9.294, 10.299, 8.923], [10.766, 13.217, 1.378], [11.018, 4.472, 8.012], [8.425, 4.304, 9.532], [3.266, 4.709, 12.851], [7.48, 0.48, 1.099], [13.802, 8.199, 10.658], [2.825, 2.507, 10.065], [10.949, 11.149, 4.699], [3.385, 6.469, 1.47], [3.125, 12.954, 5.411], [1.037, 11.128, 12.591], [12.322, 11.523, 10.685]], "Se": [[2.404, 10.606, 5.6], [10.469, 6.772, 2.852], [0.952, 4.592, 13.369], [2.463, 4.721, 2.8], [3.786, 6.465, 11.377], [6.271, 2.755, 6.358], [10.579, 5.0, 10.272], [1.554, 14.127, 6.712], [9.896, 0.976, 11.567], [9.537, 9.285, 5.233], [8.115, 11.824, 10.788], [4.282, 1.113, 8.8], [12.573, 9.658, 9.244], [4.169, 2.475, 5.298], [12.939, 10.94, 6.053], [12.531, 2.657, 13.369], [14.344, 12.671, 11.217], [13.126, 3.492, 7.647], [1.486, 9.168, 11.239], [3.158, 11.969, 13.244], [13.747, 5.506, 4.461], [7.935, 5.892, 4.869], [0.537, 1.887, 10.372], [4.383, 6.138, 5.822], [12.31, 0.057, 6.06], [11.131, 0.877, 2.394], [10.898, 11.005, 12.528], [14.315, 10.692, 0.121], [0.072, 6.336, 9.383], [9.555, 12.868, 5.589], [8.59, 12.963, 0.465], [0.502, 1.361, 1.468], [3.933, 2.575, 12.158], [0.012, 8.887, 3.272], [0.22, 12.929, 3.174], [5.317, 0.207, 0.144], [4.895, 5.288, 0.057], [8.945, 8.281, 10.289], [6.869, 3.554, 11.113], [6.643, 11.167, 3.57], [8.27, 2.491, 0.102], [3.594, 8.139, 8.38], [9.151, 2.989, 7.687], [0.084, 2.283, 4.328], [9.35, 7.756, 14.029], [11.335, 11.105, 2.366], [4.203, 8.151, 2.968], [6.903, 10.468, 7.637], [3.558, 13.507, 3.123], [7.215, 0.801, 3.418], [5.301, 13.469, 6.209], [13.871, 5.642, 2.07], [1.339, 0.59, 13.869], [11.47, 13.152, 9.164], [2.945, 4.192, 8.351], [5.53, 8.607, 13.297], [10.636, 3.296, 4.601], [12.348, 13.413, 14.086], [10.847, 6.52, 6.815], [3.55, 10.132, 1.882], [7.047, 6.076, 8.63], [6.212, 14.378, 12.45], [1.714, 7.429, 0.09], [7.837, 14.421, 8.302], [12.468, 7.427, 12.434]], "Te": [[7.558, 9.445, 0.157], [11.542, 5.104, 1.222], [4.009, 13.091, 9.404], [1.87, 9.989, 8.417], [6.728, 4.843, 2.866], [4.793, 10.572, 11.848]]}}, "structure_relaxed_by_dft": {"cubic_cell_side_angstrom": 14.483, "positions_angstrom": {"Ge": [[7.762, 1.672, 12.374], [11.384, 5.657, 4.735], [12.789, 1.153, 0.636], [8.094, 10.81, 5.533], [12.546, 2.418, 5.558], [0.272, 10.974, 4.451], [1.428, 9.463, 1.338], [6.353, 12.237, 9.059], [10.502, 8.74, 12.152], [6.504, 5.124, 6.588], [14.433, 0.003, 4.965], [0.318, 2.502, 12.639], [5.837, 13.282, 4.081], [9.282, 13.676, 10.08], [2.41, 6.324, 9.398], [4.45, 4.5, 4.139], [9.366, 10.278, 8.891], [10.839, 13.329, 1.333], [11.048, 4.47, 8.003], [8.491, 4.263, 9.584], [3.23, 4.781, 12.814], [7.433, 0.359, 1.11], [13.837, 8.268, 10.726], [2.708, 2.59, 9.989], [11.029, 11.161, 4.627], [3.391, 6.483, 1.46], [3.087, 12.948, 5.613], [1.062, 11.184, 12.571], [12.35, 11.604, 10.732]], "Se": [[2.393, 10.593, 5.697], [10.568, 6.846, 2.829], [0.916, 4.684, 13.345], [2.495, 4.742, 2.835], [3.761, 6.53, 11.325], [6.339, 2.727, 6.359], [10.672, 4.956, 10.29], [1.356, 13.999, 6.822], [9.859, 0.878, 11.628], [9.732, 9.19, 4.951], [8.291, 11.662, 10.832], [4.169, 1.125, 8.867], [12.59, 9.702, 9.312], [4.187, 2.504, 5.384], [12.987, 10.959, 6.027], [12.514, 2.764, 13.357], [14.422, 12.708, 11.152], [13.165, 3.512, 7.572], [1.534, 9.214, 11.25], [3.184, 11.978, 13.286], [13.762, 5.509, 4.544], [7.957, 5.895, 4.856], [0.407, 2.003, 10.335], [4.472, 6.149, 5.865], [12.264, 0.093, 5.965], [11.113, 0.989, 2.328], [11.124, 11.012, 12.665], [14.36, 10.738, 0.088], [0.032, 6.419, 9.386], [9.544, 12.705, 5.67], [8.669, 12.921, 0.48], [0.55, 1.443, 1.413], [3.855, 2.656, 12.076], [0.074, 8.96, 3.231], [0.277, 12.961, 3.137], [5.313, 0.025, 0.078], [4.874, 5.32, 14.48], [9.064, 8.274, 10.346], [6.893, 3.533, 11.134], [6.624, 11.058, 3.666], [8.141, 2.421, 0.124], [3.516, 8.21, 8.318], [9.206, 2.942, 7.736], [0.079, 2.306, 4.297], [9.367, 7.891, 14.094], [11.503, 11.247, 2.312], [4.196, 8.16, 2.968], [7.126, 10.024, 7.547], [3.568, 13.466, 3.322], [7.166, 0.702, 3.444], [5.264, 13.354, 6.434], [13.98, 5.837, 2.182], [1.298, 0.682, 13.795], [11.5, 13.244, 9.24], [2.847, 4.279, 8.297], [5.514, 8.685, 13.143], [10.604, 3.393, 4.624], [12.476, 13.537, 14.095], [10.84, 6.559, 6.869], [3.67, 10.117, 1.781], [7.133, 6.062, 8.671], [6.189, 14.325, 12.384], [1.68, 7.448, 0.128], [7.694, 14.322, 8.486], [12.539, 7.459, 12.511]], "Te": [[7.478, 9.489, 0.091], [11.715, 5.165, 1.274], [3.36, 13.258, 9.365], [1.814, 10.081, 8.479], [6.775, 4.702, 2.919], [4.798, 10.724, 11.753]]}}, "run_times": ["melt and quench on a learned NEP in LAMMPS, and an anneal on PET-MAD-S 1.6, 6 runs (100 atoms): 1,108 to 1,521 s each on 4 vCPUs (AMD EPYC).", "r²SCAN+rVV10 relaxation in VASP, 6 runs (100 atoms): 344 to 3,184 s each on 16 vCPUs (AMD EPYC, Intel Xeon).", "r²SCAN response to a field in VASP, 4 runs (100 atoms): 2,121 to 2,799 s each on 16 vCPUs (AMD EPYC, Intel Xeon).", "r²SCAN+rVV10 force constants in VASP, 4 runs (100 atoms): 357 to 1,130 s each on 16 vCPUs (AMD EPYC, Intel Xeon).", "r²SCAN+rVV10 elastic constants in VASP, 6 runs (100 atoms): 970 to 1,859 s each on 16 vCPUs (AMD EPYC).", "HSE06 levels in VASP, 4 runs (100 atoms): 129 to 296 s each on 16 vCPUs (AMD EPYC, Intel Xeon).", "r²SCAN optical spectrum in VASP, 4 runs (100 atoms): 439 to 660 s each on 16 vCPUs (AMD EPYC)."]}